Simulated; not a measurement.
{"material": "amorphous Si₅₀K₃₀Ge₂₀ oxide", "nominal_atomic_percent": {"Ge": 7.84, "K": 11.76, "O": 60.78, "Si": 19.61}, "how_its_cells_were_made": "The learned potential PET-MAD-S 1.6 cooled 6 melts of about 102 atoms (starting temperature 3700 to 4200 K) at 81 to 91 K/ps, with its pressure corrected to DFT's, to 45% of their starting temperature, and then to 300 K in a few ps. VASP, in r²SCAN+rVV10 without spin, then relaxed each glass's atoms and volume at 0 K. Springs kept the hot anions from pairing. So fast a quench leaves more disorder than a real glass has, and the composition may really crystallise or unmix.", "cell": "Number 6 of 6. One cell's values scatter about the glass's.", "atoms_in_the_cell": {"Ge": 8, "K": 12, "O": 62, "Si": 20}, "structure": {"method": "A learned potential's quench, last relaxed in r²SCAN+rVV10 by our DFT code.", "cubic_cell_side_angstrom": 11.654, "positions_angstrom": {"Ge": [[6.25, 3.58, 2.86], [3.16, 8.25, 10.93], [7.23, 4.9, 9.55], [6.83, 1.7, 10.24], [11.53, 7.05, 4.8], [2.55, 7.83, 3.34], [2.93, 8.5, 7.68], [3.95, 4.23, 10.65]], "K": [[8.99, 7.19, 7.5], [2.39, 3.52, 3.66], [6.32, 0.38, 4.96], [7.01, 8.8, 9.88], [8.27, 8.09, 3.11], [2.26, 11.27, 4.97], [4.81, 5.59, 6.86], [9.81, 2.74, 8.1], [6.7, 10.84, 1.15], [0.72, 11.41, 8.73], [6.67, 2.96, 7.03], [0.57, 2.65, 11.01]], "O": [[2.28, 4.71, 10.25], [6.23, 9.94, 3.36], [5.54, 7.51, 4.23], [11.48, 5.43, 11.14], [1.44, 8.33, 2.11], [8.1, 8.81, 0.58], [11.61, 7.13, 6.59], [5.53, 1.35, 9.11], [9.82, 10.24, 10.82], [11.5, 5.41, 3.93], [9.64, 3.18, 1.25], [4.94, 2.55, 2.31], [9.12, 5.29, 9.72], [6.83, 6.05, 10.88], [3.16, 3.4, 7.77], [7.19, 9.03, 7.3], [7.16, 4.1, 1.45], [0.4, 10.71, 2.59], [9.19, 5.72, 0.65], [9.66, 6.53, 5.04], [7.81, 0.25, 10.31], [4.61, 2.39, 5.62], [8.89, 5.07, 3.05], [4.79, 7.63, 11.06], [0.62, 6.4, 8.99], [11.1, 8.53, 3.86], [5.11, 9.8, 5.71], [3.44, 11.58, 10.04], [9.67, 3.7, 5.02], [8.52, 1.51, 5.91], [2.65, 8.85, 9.41], [2.54, 6.79, 7.36], [2.09, 9.71, 6.9], [3.64, 2.7, 11.52], [3.3, 9.67, 0.28], [9.98, 7.63, 10.71], [9.44, 1.58, 3.33], [9.14, 0.57, 0.87], [2.16, 1.08, 2.83], [5.5, 4.97, 3.62], [11.49, 1.44, 1.63], [10.38, 1.09, 10.14], [4.48, 5.2, 0.37], [7.14, 5.34, 7.91], [5.23, 10.54, 8.29], [4.23, 0.36, 0.87], [1.69, 7.19, 4.68], [10.66, 8.86, 1.29], [1.94, 7.07, 11.33], [6.19, 1.87, 0.19], [3.56, 6.52, 2.75], [5.99, 6.8, 1.69], [3.56, 0.77, 7.52], [7.68, 3.12, 9.76], [7.26, 2.82, 4.04], [5.24, 4.28, 9.52], [1.9, 2.28, 6.09], [1.63, 0.06, 0.37], [0.63, 2.54, 8.48], [4.68, 8.14, 7.64], [0.97, 4.72, 6.92], [3.6, 9.18, 3.69]], "Si": [[1.21, 5.93, 10.43], [1.51, 3.26, 7.43], [8.77, 2.36, 4.62], [5.56, 6.39, 0.16], [5.18, 9.15, 4.21], [9.93, 6.01, 10.9], [5.68, 9.36, 7.19], [8.74, 4.49, 1.55], [0.06, 9.12, 2.46], [4.69, 1.92, 0.82], [9.91, 1.66, 1.79], [9.58, 8.89, 0.07], [5.16, 6.45, 3.05], [3.12, 11.25, 11.61], [3.47, 2.19, 6.67], [4.43, 0.2, 8.75], [1.08, 0.41, 1.93], [9.39, 0.17, 10.9], [9.93, 5.13, 4.29], [1.02, 6.26, 7.43]]}}, "density": {"method": "The volume that VASP's r²SCAN+rVV10 gave after the learned potential's quench.", "known_error": "It was 4% from the measured density (root mean square) in 45 oxide glasses and dense films.", "g_per_cm3": 2.73}, "thermal_conductivity": {"method": "Calculated by the harmonic theory of Allen and Feldman, in r²SCAN+rVV10 without spin, by our plane-wave PAW DFT code. That relaxed the cell's atoms again at its volume, to 0.003 eV/Å, and found its force constants by perturbation theory, at 500 eV and Γ. They were interpolated to 4×4×4 wavevectors, with the long-ranged forces of the Born charges. A mode's diffusivity sums its couplings to the others by the heat flux, and we gave that sum's delta function a Gaussian's standard deviation of 1.2 meV, which is four spacings of the lower half of the modes. The modes have Bose–Einstein statistics, and the structure is frozen at every temperature. Anharmonicity, the long free paths of sound waves, any electrons' heat and a film's interfaces are left out.", "known_error": "It usually reads low, and it failed its check on films. For about 55 bulk oxide glasses at room temperature, it gave a median 0.8 of the measured value, and 0.65 to 1.1 for eight in ten. About a quarter of those were measured as diffusivities, which we multiplied by our own heat capacities. For 19 oxide and nitride films the median was 0.8 too, but that range was 0.5 to 1.6, and it predicted the changes between one laboratory's films no better than assuming none. In–Zn and In–Ga–Zn oxides read 0.45 to 0.75, and no oxide of Hf or Zr could be checked. Other temperatures are nearly unchecked, and the cold values can be much lower still, as Si₃N₄'s was at 100 K.", "at_300_k_w_per_m_k": 0.615, "along_x_y_and_z_at_300_k_w_per_m_k": [0.634, 0.689, 0.522], "by_temperature_w_per_m_k": {"100 K": 0.372, "150 K": 0.474, "200 K": 0.538, "250 K": 0.582, "300 K": 0.615, "400 K": 0.66, "500 K": 0.688, "600 K": 0.707}}, "dielectric_response": {"method": "Perturbation theory in r²SCAN+rVV10 by our DFT code, on a shifted 2×2×2 mesh, with the ions' part from the harmonic modes at Γ. One soft mode can dominate that part in a cell.", "known_error": "These weren't themselves checked against measurements. In 356 oxide cells both constants were a median 2% above those of a method in VASP, whose static constant erred by about 25% against measured oxides. That one was 1.6 to 1.8 times too high for five of nine films with much La or Zr, and only 0.4 to 0.6 of the four highest measured constants, those of Nb₂O₅, SrTa₂O₆, LaLuO₃ and a bismuth borate.", "electronic_dielectric_constant": 2.35, "static_dielectric_constant": 5.89, "mean_born_charges_e": {"Ge": 3.15, "K": 1.18, "O": -1.63, "Si": 3.09}}, "run_times": ["r²SCAN+rVV10 relaxation, perturbation theory with a field and Allen–Feldman sums in our DFT code (102 atoms): 591 s on 16 vCPUs (AMD EPYC)."]}